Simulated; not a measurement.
{"formula": "Er2Mo2C3", "space_group": "C2/m", "property": "electric field gradients and quadrupole couplings", "method": {"name": "r²SCAN", "program": "our DFT code", "known_error": "In our tests on 74 crystals, 83 quadrupole couplings of various elements lay typically 10% from the measured ones, and within 25% four times in five, though small ones can be far off."}, "notes": ["The gradients are for atoms at rest. Vzz is the tensor's principal value of largest size. A coupling is the size of eQVzz/h, for the isotope's tabulated quadrupole moment Q (Stone, IAEA, INDC(NDS)-0833, 2021). A site's number counts its element's sites in the structure's order.", "In our tests on five metals of lanthanides with 4f in the core, each relaxed in both codes, our DFT code's and VASP's gradients at atoms other than the lanthanide and Pt differed by up to a quarter, and small ones and their asymmetries by more.", "Any hyperfine field from the 4f moments of Er is left out.", "The remaining notes are on the crystal's structure and ground state.", "Er is calculated as trivalent, with its 4f electrons held in the core, so their moment and levels are left out. Its PAW file is pslibrary's, regenerated with an added f projector that was set by agreement with VASP."], "caution": "Some of these results are doubtful; see the notes after them.", "values": {"sites": {"Er": {"Vzz_1e21_V_per_m2": null}, "Mo": {"Vzz_1e21_V_per_m2": -9.08, "asymmetry": 0.2, "Vzz_axis": "at 14° to its shortest bond (to C)", "isotope": "95Mo", "quadrupole_coupling_size_MHz": 4.83, "highest_NQR_line_MHz": 1.44}, "C1": {"Vzz_1e21_V_per_m2": -2.17, "asymmetry": 0.43}, "C2": {"Vzz_1e21_V_per_m2": 1.11, "asymmetry": 0.23}}}, "structure": {"cell": {"a": 11.245, "b": 3.363, "c": 5.64, "beta": 108.21}, "sites": [["Er", "4i", 0.3856, 0, 0.6805], ["Mo", "4i", 0.1494, 0, 0.8725], ["C", "2a", 0, 0, 0], ["C", "4i", 0.2713, 0, 0.244]], "relaxed_in": "r²SCAN", "starting_structure": "a calculated one from the Materials Project"}, "ground_state": {"method": "r²SCAN", "program": "our DFT code", "energy_above_hull_meV_per_atom": 34, "magnetic_order_without_4f_moments": "none"}, "notes_on_the_results": {"notes": ["In 10²¹ V/m², Vzz comes out as −14.0 (asymmetry 0.26) at Er. That isn't given as a value, since the 4f electrons are frozen as a round shell, which leaves out their own gradient.", "By Löwdin's projections, Mo's d orbitals hold 5.01 electrons, and dxy + dx²−y² − (dxz + dyz)/2 − dz² is +0.03, with z along the axis of Vzz. These counts move charge from anions to cations, so they compare only between sites with like neighbours, and to about 0.03 electron. A positive imbalance makes Vzz more positive, but uneven p orbitals, which aren't counted, often outweigh it.", "At C1 and C2, a coarser mesh of k-points may change the gradient by up to a quarter, or by 0.04 × 10²¹ V/m² where it is small.", "The remaining notes are on the crystal's structure and ground state.", "The crystal lies 34 meV per atom above another structure of this formula, a measured one (COD 1521829) in space group C2/m too but with its atoms arranged differently."]}, "run_times": {"this_property": ["Our DFT code, r²SCAN single point with electric field gradients, 2 runs (7 atoms): 13 s (1,760 k-points) and 34 s (4,500 k-points) on 16 vCPUs (AMD EPYC).", "Our DFT code, r²SCAN single point (7 atoms, 972 k-points): 11 s on 16 vCPUs (AMD EPYC).", "Together these used 15 vCPU-minutes."]}}